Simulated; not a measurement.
{"step": "CHCCHCCH* → CHCCHCC* + H*", "face": "Ir(100)", "about": "Part of a network of reactions for the thermal atomic layer deposition of Ir on itself. The slab was cut from the crystal at rev-vdW-DF2's lattice (a = 3.859 Å), and is 7.7 Å thick, with its lowest 60% of atoms held. In rev-vdW-DF2 its surface energy is 22% above that of the lowest face that was tried, (111). In rev-vdW-DF2's tests of this slab with Cl, CO and an adatom, a finer k-mesh than the energies' moved an energy of adsorption by up to 0.009 eV (0.5%), a wider cell (where the site was the same) by 0.02 eV (0.9%), and more held layers by 0.06 eV (3.3%), where the percentages are of those energies' mean size. This face is as it was cut. A real clean Ir(100) takes on a denser, nearly hexagonal top layer, which many adsorbates undo, and which wasn't calculated.", "method": "Plane-wave PAW DFT in our DFT code. rev-vdW-DF2 made the structures and vibrations, from starts that learned potentials proposed, and r²SCAN+rVV10, optB88-vdW and RPBE are single points on those structures. optB88-vdW is close kin to rev-vdW-DF2, so their agreement shows little, and RPBE has no dispersion, so it binds large fragments too weakly. A star marks what is adsorbed. Each fragment is alone in its cell on a clean face, where a film that grows is crowded and rough. Energies are electronic, with no zero-point energy unless they say so. The slab is Ir80, with its lowest 48 atoms held, in a cell of 1.19 nm² by 25 Å, with a dipole correction. Its k-mesh is 2×2 shifted for structures and 3×3 shifted for energies, which are extrapolated from a Gaussian smearing of 0.2 eV. Each energy had a search for lower electronic states. rev-vdW-DF2's also tested for a magnet, and the other methods have spin only where it found one. Wavenumbers are with the slab held still, so by the reduced mass the stretch of a bond to one of its atoms is too low, by up to about half where that atom is much the lighter. Reactants and products are each at their lowest found, and apart, from runs that aren't among those timed here. Atoms count as bonded within 1.22 times the sum of their covalent radii plus 0.1 Å, and hollows of different stacking aren't told apart.", "search": "The learned potential PET-MAD began 18 scans and 40 guesses with the bonds half made, and refined the lowest, which it also tried at 24 other places. Another learned potential climbed from 32 copies of the lowest tops. DFT tried 2 of the lowest paths, and a lower one may exist. Moves between sites and conformers are taken to be faster than the step. One calculator jumped between all these structures, which is the likely cause of any warning on its trajectory's energy.", "known_errors": ["Against 15 barriers of small molecules on Ru, Rh, Ir and NiAl, derived from measurements (three are those of functionals that match molecular beams, one of them RPBE), the mean absolute error was 0.41 eV (46% of the mean size) in rev-vdW-DF2, 0.50 (55%) in r²SCAN+rVV10, 0.35 (39%) in optB88-vdW and 0.16 (18%) in RPBE. On average rev-vdW-DF2 put the 7 from the gas 0.56 eV (77%) too low, the 5 splittings on the surface 0.29 eV (31%) too low and the 3 recombinations 0.28 eV (22%) too high. In rev-vdW-DF2, 29 differences between them of over 0.2 eV (0.87 on average) were 58% off, and 86% had the right sign. So rev-vdW-DF2 missed our pass mark (0.2 eV and 25%, with differences under 50% off and 85% right in sign). RPBE met it. Trends between faces are barely tested. No measured case had a halogen, a precursor or a large ligand, or was on Mo or a silicide.", "A random 162 steps were searched again on PET-MAD alone, about three times as hard and from another seed. In rev-vdW-DF2 its top was over 0.1 eV lower (about 14% of a typical barrier) in 24, and that much higher in 11. Only 10 of the lower ones were converged saddles that lead to the products, and those were at most 0.5 eV lower.", "As a test of the program alone, VASP made r²SCAN+rVV10 single points on the same structures for 1099 steps of smaller fragments without spin. Its barriers differed from our DFT code's by a mean 0.004 eV (0.6% of their mean size), and by at most 0.03."], "outcome": "The top is a saddle that was converged on DFT's forces, with a negative curvature along its mode. DFT relaxations from its two sides gave the structures before and after it. Those could stop at 0.05 eV/Å, so either may be a shelf and no true minimum.", "top_above_the_reactants_eV": {"rev-vdW-DF2": 0.98, "r²SCAN+rVV10": 0.96, "optB88-vdW": 1.03, "RPBE": 1.03, "range": "0.07 eV, 7% of their mean size (0.07 eV without RPBE)"}, "reaction_energy_eV": {"rev-vdW-DF2": 0.27, "r²SCAN+rVV10": 0.17, "optB88-vdW": 0.32, "RPBE": 0.32, "range": "0.15 eV, 56% of their mean size (0.15 eV without RPBE)", "signs": "agree"}, "rates": {"about": "By transition-state theory, at kT/h over the highest in free energy of the top and the two sides, with no tunnelling, diffusion or count of equivalent paths. Where two fragments meet, a constant is per site, and is to be multiplied by both coverages. The adsorbate's atoms vibrate harmonically on a rigid slab, with imaginary modes and those under 50 cm⁻¹ raised to that, which understates the entropy of what is loosely bound.", "°C": [200, 300, 400], "forward": {"rev-vdW-DF2_zero_point_change_to_the_top_eV": -0.14, "rev-vdW-DF2_prefactor_over_the_top_at_300_°C_per_s": "1.2e+13", "log10_rate_constant_per_s": {"rev-vdW-DF2": [4.1, 5.7, 6.9], "r²SCAN+rVV10": [4.3, 5.9, 7.0], "optB88-vdW": [3.5, 5.3, 6.5], "RPBE": [3.6, 5.3, 6.5], "range": [0.8, 0.6, 0.5], "range_without_RPBE": [0.8, 0.6, 0.5]}}, "backward": {"rev-vdW-DF2_zero_point_change_to_the_top_eV": -0.01, "rev-vdW-DF2_prefactor_over_the_top_at_300_°C_per_s": "8.2e+12", "log10_rate_constant_per_s": {"rev-vdW-DF2": [5.5, 6.8, 7.7], "r²SCAN+rVV10": [4.6, 6.1, 7.1], "optB88-vdW": [5.5, 6.8, 7.7], "RPBE": [5.4, 6.8, 7.7], "range": [0.9, 0.7, 0.6], "range_without_RPBE": [0.9, 0.7, 0.6]}}}, "in_rev-vdW-DF2": {"apart": {"CHCCHCCH*": "C to 2 Ir (×4); C to 1 Ir", "CHCCHCC*": "C to 2 Ir (×4); C to 1 Ir", "H*": "H to 2 Ir"}, "along_the_path": {"before": {"eV_against_the_top_on_the_structures_mesh": -0.95, "parting_C1–H2_Å": 1.1, "bonded": "C to 2 Ir (×4); C to 1 Ir"}, "top": {"eV_against_the_top_on_the_structures_mesh": 0.0, "parting_C1–H2_Å": 1.51, "bonded": "C to 2 Ir (×4); H to 1 Ir; C to 1 Ir"}, "after": {"eV_against_the_top_on_the_structures_mesh": -0.69, "parting_C1–H2_Å": 3.04, "bonded": "C to 2 Ir (×4); H to 2 Ir; C to 1 Ir"}}, "at_the_top": {"bonds_to_the_slab_Å": {"C1–Ir(s)": [1.95, 2.12], "H2–Ir(s)": [1.69], "C3–Ir(s)": [2.05, 2.15], "C4–Ir(s)": [2.17], "C6–Ir(s)": [2.05, 2.13], "C7–Ir(s)": [2.07, 2.18]}, "own_bonds_Å": {"C1–C3": 1.45, "C3–C4": 1.46, "C4–H5": 1.1, "C4–C6": 1.43, "C6–C7": 1.42, "C7–H8": 1.1}, "bader_charge_e": -0.79, "bader_charges_e": {"C1": -0.27, "H2": 0.01, "C3": -0.22, "C4": -0.02, "H5": 0.08, "C6": -0.25, "C7": -0.2, "H8": 0.08}, "work_function_eV": {"clean": 5.81, "with_it": 5.17}, "d_band_centre_of_the_bonded_atoms_when_clean_eV": -2.02, "largest_move_of_a_slab_atom_Å": 0.21, "wavenumbers_cm-1": "863i 245 281 313 368 410 449 462 499 528 573 602 713 781 857 959 989 1067 1186 1254 1410 1773 3006 3022", "structure_Å": "C1 0.00 0.00 1.28; H2 0.79 -1.18 1.81; C3 -1.42 -0.09 1.52; C4 -2.11 -1.20 2.17; H5 -1.57 -1.77 2.95; C6 -3.27 -1.78 1.57; C7 -4.20 -2.85 1.66; H8 -4.80 -2.98 2.57; Ir(s) 0.95 -1.52 0.16; Ir(s) 0.91 1.29 0.13; Ir(s) -1.76 -1.65 0.08; Ir(s) -1.89 1.31 0.10; Ir(s) -4.66 -1.37 0.12; Ir(s) -4.53 -4.18 0.11"}}, "run_times": ["a search for a fragment's poses with the learned potential PET-MAD (88 atoms): 477 s on 16 vCPUs (Intel Xeon).", "a search for a step's saddles with the learned potential PET-MAD (88 atoms): 1,087 s on 16 vCPUs (Intel Xeon).", "rev-vdW-DF2 search for a saddle and its ends in our DFT code, with the learned potential PET-MAD choosing the steps (88 atoms): 648 s on 16 vCPUs (AMD EPYC).", "rev-vdW-DF2 relaxation of a slab in our DFT code (80 atoms): 58 s on 16 vCPUs (Intel Xeon).", "rev-vdW-DF2 single point on a slab in our DFT code, with a search for lower electronic states, 3 runs (80 to 88 atoms): 29 to 641 s each on 16 vCPUs (AMD EPYC).", "r²SCAN+rVV10 single point on a slab in our DFT code, with a search for lower electronic states, 2 runs (80 to 88 atoms): 193 to 251 s each on 16 vCPUs (AMD EPYC, Intel Xeon).", "optB88-vdW single point on a slab in our DFT code, with a search for lower electronic states, 2 runs (80 to 88 atoms): 49 to 120 s each on 16 vCPUs (AMD EPYC, Intel Xeon).", "RPBE single point on a slab in our DFT code, with a search for lower electronic states, 2 runs (80 to 88 atoms): 56 to 71 s each on 16 vCPUs (AMD EPYC).", "searches for saddles and their ends with a learned potential, and not DFT (88 atoms): 19 s on one shared H100.", "rev-vdW-DF2 force constants of an adsorbate by finite differences in our DFT code, 2 runs (88 atoms): 528 to 1,691 s each on 16 vCPUs (AMD EPYC, Intel Xeon)."]}